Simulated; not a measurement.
{"formula": "MnS", "space_group": "P4/nmm", "property": "the elastic constants, and the bulk, shear and Young's moduli", "method": {"name": "small strains, starting from the crystal as relaxed in PBEsol", "program": "our DFT code", "run_in": "PBEsol", "as_run": ["Our DFT code strained the relaxed crystal, in PBEsol."], "by_quantity": ["bulk modulus: PBEsol, Hill's mean"], "in_general": "The cell is strained slightly along each independent direction, its atoms are relaxed, and the elastic constants are read from the stresses, in the ground state's own method and magnetic order. The moduli are Hill's means for a dense polycrystal at 0 K. They say how a perfect crystal gives at first, and nothing of when it yields or breaks. Our DFT code, VASP or ABINIT gives the forces and stresses, and our own scripts fit the constants to them. Outside our DFT code they also relax the atoms, and they correct VASP's stress for its cutoff.", "caveats": ["The ground state's runs didn't search the filling of the open d or f shell, so a state of lower energy, perhaps with a gap, may have been missed."]}, "notes": ["Our DFT code strained the relaxed crystal, in PBEsol."], "caution": "Some of these results are doubtful; see the notes after them.", "values": {"bulk_modulus_in_GPa": 34, "shear_modulus_in_GPa": 24, "Young's_modulus_in_GPa": 58}, "structure": {"origin_choice": 2, "cell": {"a": 3.265, "c": 5.86}, "sites": [["Mn", "2c", 0.25, 0.25, 0.1335], ["S", "2c", 0.25, 0.25, 0.7508]], "relaxed_in": "PBEsol", "starting_structure": "a measured one from the Crystallography Open Database"}, "notes_on_the_results": {"notes": ["Elastic constants in GPa (atoms relaxed under strains of about 2%, x along a and y in the plane of a and b): C₁₁ = 139, C₁₂ = 42.0, C₁₃ = 6.6, C₃₃ = 25.4, C₄₄ = 8.2, C₆₆ = 67.9.", "A polycrystal, by Hill's mean: bulk modulus 34.0 GPa, shear modulus 24.1 GPa, Young's modulus 58.4 GPa, Poisson's ratio 0.21. The crystal is so anisotropic that the mean is only a rough guide, since Reuss's and Voigt's bounds put the bulk modulus between 22.0 and 46.0 GPa and the shear modulus between 14.7 and 33.4 GPa."]}, "run_times": {"this_calculation": ["Our DFT code, PBEsol relaxation in a fixed cell for the elastic constants, 5 runs (8 atoms, 2,646 k-points, spin-polarised): from 22 s (3 steps) to 3.6 min (4 steps) on 16 vCPUs (AMD EPYC), summing to 9.7 min."]}}